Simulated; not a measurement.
{"material": "amorphous Al₀.₆Dy₀.₄O₁.₅ on 4H-SiC", "family": "amorphous insulators on GaN and silicon carbide", "design": {"channel": "4H-SiC", "host": "Al", "guest": "Dy", "share": 0.4, "nitrogen": 0}, "what": "one cell of amorphous Al₀.₆Dy₀.₄O₁.₅", "formula": "Al26Dy18O66", "method": "Quenched from the melt with the learned potential PET-MAD, which also gave the vibrations, and relaxed with its cell in r²SCAN (our DFT code). The gap with vibrations is from one snapshot, so its difference from the gap at rest is noisy. A gap is at Γ. It passes over one filled level for every 20 anions, and up to as many empty ones that are spread over fewer than ten atoms. The optical permittivity is from r²SCAN in VASP.", "check_against_measurements": {"summary": "Barriers for holes were compared with 18 photoemission values from three groups, mostly of simple oxides on GaN. A change of insulator within one group's values was 0.63 eV off, against 1.03 eV for predicting no change, but among the metal oxides alone it was hardly better than predicting no change. Barriers for electrons failed the same check (1.6 eV off, no better than no change), and oxynitrides, the interface's own dipole and the other properties are unchecked.", "properties": {"barrier for holes": {"bar": "missed, with an error in a change of 0.63 eV, where 0.5 was allowed and predicting no change gives 1.03", "least_change_taken_as_resolved": "0.65 eV"}}, "failed": {"barrier for electrons": "an error in a change of 1.63 eV, against a bar of 0.50 and 1.60 for predicting no change"}}, "known_limit": "Against 12 measured cases on GaN and SiC, ten of this method's conduction edges were within about 0.8 eV, as often high as low. MgO's was about 3 eV too low, and that of an oxide of Al and Ti 1.5 eV too high. So a change in the barrier for electrons between insulators was no better than predicting none. Where our DFT code holds a lanthanide's 4f shell in the core, it uses pslibrary's PAW files with an added f projector. That projector was set by agreement with VASP, so a repeat in VASP isn't wholly independent.", "caveats": ["The learned potential treated Dy as Y. DFT has Dy with its 4f shell in the core, so the edges leave out any 4f levels.", "By our own rule, a cell is partly crystallised if its cations' strongest Bragg peak is over half a perfect crystal's. Glassy ones have 0.15 to 0.4 of it, and some lie between.", "The hybrid's gaps of these glasses can miss those of real films by about 2 eV either way. Silica's is 9.9 eV against a measured 8.9 (Afanas'ev and Stesmans, 2000), and MgO's barriers on GaN are 2.3 eV for holes and 0.1 for electrons, against a measured 1.2 and 2.8 (Supardan and colleagues, 2019)."], "quench_ps": 14.7, "partly_crystallised": false, "density_g_cm3": 5.58, "optical_permittivity_zz": 3.213, "gap_ev": {"r2scan": 4.482, "hse06": 5.517, "dielectric_dependent_pbe0": 6.85, "dielectric_dependent_pbe0_with_vibrations": 6.584}, "cations": {"Al": {"anions_around": 4.154, "median_bond_angstrom": 1.777}, "Dy": {"anions_around": 6.778, "median_bond_angstrom": 2.339}}, "largest_force_left_ev_angstrom": 0.02, "structure_from_learned_potential": {"lattice_angstrom": [[11.197, 0.0, 0.0], [0.0, 11.197, 0.0], [0.0, 0.0, 11.197]], "sites_fractional": [["Dy", 0.5729, 0.6235, 0.5214], ["O", 0.6781, 0.8672, 0.1489], ["O", 0.0623, 0.5137, 0.6185], ["Al", 0.1307, 0.4741, 0.4846], ["Al", 0.075, 0.8905, 0.2036], ["Dy", 0.7267, 0.8798, 0.6845], ["O", 0.7532, 0.3181, 0.7724], ["Al", 0.0938, 0.4612, 0.0368], ["Al", 0.8723, 0.4373, 0.4126], ["O", 0.4352, 0.4804, 0.2266], ["Al", 0.5834, 0.4305, 0.2558], ["O", 0.2151, 0.5405, 0.3681], ["Dy", 0.4155, 0.5352, 0.037], ["Al", 0.1305, 0.1126, 0.2302], ["Al", 0.2122, 0.162, 0.7702], ["Al", 0.351, 0.641, 0.6623], ["O", 0.5698, 0.4901, 0.8939], ["Dy", 0.332, 0.6898, 0.3257], ["Al", 0.2106, 0.7347, 0.0442], ["O", 0.5934, 0.2304, 0.9288], ["O", 0.0271, 0.4031, 0.3815], ["O", 0.7361, 0.1005, 0.3563], ["O", 0.3752, 0.3258, 0.0317], ["Al", 0.9299, 0.0517, 0.6695], ["O", 0.9846, 0.1761, 0.23], ["O", 0.7849, 0.366, 0.9934], ["Al", 0.2975, 0.8773, 0.7956], ["O", 0.6911, 0.5193, 0.6554], ["O", 0.526, 0.6986, 0.9743], ["O", 0.1924, 0.9973, 0.7643], ["O", 0.2862, 0.5131, 0.7292], ["O", 0.855, 0.3734, 0.5555], ["O", 0.8131, 0.7178, 0.5955], ["Dy", 0.4907, 0.17, 0.1001], ["Dy", 0.4695, 0.8595, 0.0616], ["Dy", 0.7391, 0.6922, 0.2305], ["O", 0.6851, 0.5132, 0.1736], ["O", 0.1167, 0.2431, 0.6754], ["O", 0.7162, 0.7148, 0.8087], ["O", 0.0761, 0.7728, 0.9375], ["Al", 0.5207, 0.3372, 0.4806], ["O", 0.6096, 0.2806, 0.2141], ["O", 0.8618, 0.9538, 0.9737], ["O", 0.3566, 0.7083, 0.1314], ["Dy", 0.2841, 0.367, 0.3028], ["Al", 0.6625, 0.3681, 0.897], ["O", 0.6724, 0.0359, 0.787], ["O", 0.9649, 0.4553, 0.1315], ["Dy", 0.0582, 0.9921, 0.9183], ["O", 0.6357, 0.2538, 0.5551], ["Al", 0.9916, 0.3338, 0.2373], ["O", 0.8349, 0.6421, 0.0641], ["O", 0.2988, 0.8331, 0.9443], ["Al", 0.7992, 0.6168, 0.7085], ["O", 0.5344, 0.0407, 0.4948], ["O", 0.4739, 0.9959, 0.2282], ["Dy", 0.6017, 0.9015, 0.3464], ["O", 0.3493, 0.8807, 0.4527], ["O", 0.6088, 0.4487, 0.4101], ["O", 0.9383, 0.1465, 0.7959], ["O", 0.2042, 0.5748, 0.0067], ["O", 0.2439, 0.7581, 0.7], ["O", 0.2345, 0.3551, 0.5225], ["Al", 0.5783, 0.6399, 0.8429], ["O", 0.832, 0.339, 0.2901], ["O", 0.467, 0.4138, 0.6011], ["O", 0.5871, 0.8274, 0.5502], ["O", 0.7851, 0.8324, 0.384], ["O", 0.2666, 0.0855, 0.5468], ["Al", 0.458, 0.9144, 0.5655], ["Al", 0.8017, 0.9609, 0.119], ["Al", 0.158, 0.1982, 0.5241], ["Dy", 0.1176, 0.6018, 0.795], ["O", 0.5553, 0.7122, 0.3266], ["O", 0.0298, 0.0736, 0.5453], ["Al", 0.7181, 0.3678, 0.6294], ["Dy", 0.7771, 0.1411, 0.9117], ["O", 0.1771, 0.2022, 0.3631], ["Al", 0.2426, 0.2456, 0.0444], ["O", 0.4585, 0.0315, 0.967], ["Al", 0.3276, 0.3762, 0.658], ["O", 0.0103, 0.8221, 0.4673], ["O", 0.7532, 0.112, 0.1154], ["O", 0.1102, 0.0058, 0.102], ["Al", 0.7487, 0.2116, 0.2399], ["Dy", 0.8835, 0.7548, 0.9235], ["O", 0.9193, 0.5938, 0.8006], ["Al", 0.6764, 0.1139, 0.5023], ["O", 0.1274, 0.9794, 0.3275], ["O", 0.347, 0.2397, 0.742], ["Dy", 0.9695, 0.3548, 0.7377], ["O", 0.3822, 0.6406, 0.511], ["O", 0.1768, 0.1713, 0.924], ["O", 0.9261, 0.9107, 0.7395], ["O", 0.1511, 0.3459, 0.1342], ["Dy", 0.4962, 0.1111, 0.801], ["O", 0.7976, 0.0411, 0.5736], ["O", 0.0678, 0.4254, 0.8879], ["O", 0.4927, 0.6676, 0.7174], ["Al", 0.8156, 0.4854, 0.0856], ["Dy", 0.9177, 0.9951, 0.3921], ["Al", 0.8836, 0.7318, 0.46], ["O", 0.8515, 0.5938, 0.3852], ["O", 0.1467, 0.7586, 0.1879], ["O", 0.2827, 0.1561, 0.1724], ["Dy", 0.3519, 0.0783, 0.3678], ["O", 0.43, 0.2602, 0.3823], ["O", 0.918, 0.9056, 0.2098], ["O", 0.4219, 0.9367, 0.7157], ["Dy", 0.165, 0.914, 0.5484]]}, "structure_after_r2scan": {"lattice_angstrom": [[11.48, -0.227, -0.203], [-0.227, 10.983, 0.125], [-0.203, 0.125, 11.061]], "sites_fractional": [["Dy", 0.5675, 0.6206, 0.5236], ["O", 0.6755, 0.8719, 0.1465], ["O", 0.0701, 0.5142, 0.6168], ["Al", 0.1346, 0.4787, 0.4823], ["Al", 0.0729, 0.8902, 0.2038], ["Dy", 0.7252, 0.8784, 0.6888], ["O", 0.76, 0.3184, 0.7834], ["Al", 0.0913, 0.4568, 0.0376], ["Al", 0.8722, 0.4393, 0.4138], ["O", 0.4394, 0.4706, 0.2169], ["Al", 0.5815, 0.4238, 0.255], ["O", 0.2139, 0.5461, 0.3614], ["Dy", 0.4119, 0.5344, 0.0308], ["Al", 0.1267, 0.1176, 0.2319], ["Al", 0.2179, 0.1609, 0.7683], ["Al", 0.3541, 0.6453, 0.6665], ["O", 0.5735, 0.4848, 0.8995], ["Dy", 0.3295, 0.7055, 0.3259], ["Al", 0.2138, 0.7359, 0.0454], ["O", 0.5963, 0.2247, 0.9298], ["O", 0.022, 0.4031, 0.39], ["O", 0.7326, 0.104, 0.3572], ["O", 0.3706, 0.3241, 0.02], ["Al", 0.9312, 0.0499, 0.6646], ["O", 0.9813, 0.1704, 0.2476], ["O", 0.7831, 0.362, 0.0102], ["Al", 0.2986, 0.8801, 0.7932], ["O", 0.6896, 0.5143, 0.6591], ["O", 0.5324, 0.6962, 0.9789], ["O", 0.1933, 0.9949, 0.7623], ["O", 0.2906, 0.5132, 0.7362], ["O", 0.8511, 0.3712, 0.5571], ["O", 0.8001, 0.7177, 0.5931], ["Dy", 0.4795, 0.1701, 0.0908], ["Dy", 0.4721, 0.8572, 0.0594], ["Dy", 0.7324, 0.6954, 0.2295], ["O", 0.6855, 0.5101, 0.1782], ["O", 0.1224, 0.2424, 0.6724], ["O", 0.7222, 0.7084, 0.8147], ["O", 0.08, 0.7804, 0.9433], ["Al", 0.5202, 0.3356, 0.4875], ["O", 0.6058, 0.2728, 0.2107], ["O", 0.8604, 0.9505, 0.9698], ["O", 0.358, 0.7038, 0.1304], ["Dy", 0.2875, 0.3742, 0.3033], ["Al", 0.6673, 0.3674, 0.9055], ["O", 0.6693, 0.0339, 0.786], ["O", 0.9715, 0.4516, 0.1353], ["Dy", 0.0545, 0.9942, 0.9119], ["O", 0.6313, 0.2503, 0.567], ["Al", 0.9883, 0.3305, 0.2472], ["O", 0.8396, 0.6412, 0.0756], ["O", 0.3044, 0.8233, 0.9397], ["Al", 0.7984, 0.6155, 0.7114], ["O", 0.5338, 0.0421, 0.4893], ["O", 0.4695, 0.9938, 0.2223], ["Dy", 0.6031, 0.9063, 0.3437], ["O", 0.3444, 0.8821, 0.4502], ["O", 0.6081, 0.4459, 0.4113], ["O", 0.9383, 0.1467, 0.791], ["O", 0.1992, 0.5749, 0.006], ["O", 0.2453, 0.7573, 0.6963], ["O", 0.2376, 0.3619, 0.5211], ["Al", 0.5837, 0.6376, 0.8492], ["O", 0.8313, 0.3422, 0.285], ["O", 0.4661, 0.4197, 0.5991], ["O", 0.5852, 0.829, 0.5494], ["O", 0.7809, 0.8372, 0.3823], ["O", 0.2649, 0.0886, 0.542], ["Al", 0.4588, 0.9113, 0.562], ["Al", 0.8058, 0.9567, 0.1156], ["Al", 0.1605, 0.2009, 0.5203], ["Dy", 0.121, 0.6036, 0.794], ["O", 0.5516, 0.7138, 0.3263], ["O", 0.0289, 0.0754, 0.542], ["Al", 0.7228, 0.365, 0.6365], ["Dy", 0.7795, 0.1413, 0.9089], ["O", 0.1783, 0.2104, 0.3589], ["Al", 0.2398, 0.2444, 0.0418], ["O", 0.448, 0.0297, 0.9552], ["Al", 0.3313, 0.381, 0.6593], ["O", 0.0015, 0.8267, 0.4721], ["O", 0.7672, 0.1109, 0.115], ["O", 0.0955, 0.0159, 0.1026], ["Al", 0.7435, 0.2115, 0.2332], ["Dy", 0.8916, 0.7501, 0.9273], ["O", 0.9258, 0.6003, 0.7953], ["Al", 0.6763, 0.1156, 0.5035], ["O", 0.1269, 0.9796, 0.3302], ["O", 0.3506, 0.2401, 0.741], ["Dy", 0.9779, 0.3485, 0.73], ["O", 0.3813, 0.6443, 0.5136], ["O", 0.175, 0.1695, 0.9188], ["O", 0.9247, 0.9083, 0.7417], ["O", 0.1532, 0.3393, 0.1317], ["Dy", 0.4997, 0.1134, 0.7918], ["O", 0.7969, 0.0424, 0.574], ["O", 0.0637, 0.4229, 0.8866], ["O", 0.4962, 0.6689, 0.7222], ["Al", 0.8189, 0.4814, 0.1048], ["Dy", 0.9159, 0.0011, 0.3861], ["Al", 0.8752, 0.7356, 0.462], ["O", 0.8512, 0.5962, 0.3839], ["O", 0.1616, 0.7709, 0.1904], ["O", 0.2808, 0.1528, 0.1727], ["Dy", 0.3506, 0.0784, 0.3628], ["O", 0.4277, 0.2627, 0.385], ["O", 0.9183, 0.8927, 0.2085], ["O", 0.4193, 0.9369, 0.7098], ["Dy", 0.1641, 0.915, 0.5438]]}, "run_times": ["r²SCAN and HSE06 on the channel's crystal in our DFT code (8 atoms): 8 s on 16 vCPUs (Intel Xeon).", "melt, quench and vibrations of the glass with PET-MAD, 6 runs (110 atoms): 1,160 to 1,350 s each on 4 vCPUs (Intel Xeon).", "r²SCAN relaxation of the glass in our DFT code, 6 runs (110 atoms): 170 to 516 s each on 16 vCPUs (Intel Xeon).", "levels of the glass in our DFT code, once with HSE06 and twice with dielectric-dependent PBE0, 6 runs (110 atoms): 285 to 752 s each on 16 vCPUs (Intel Xeon).", "melt and quench of the insulator on the channel with PET-MAD, 10 runs (280 atoms): 725 to 2,323 s each on 16 vCPUs (AMD EPYC, Intel Xeon).", "r²SCAN relaxation of the stack in our DFT code, 10 runs (376 atoms): 175 to 543 s each on 16 vCPUs (Intel Xeon)."]}